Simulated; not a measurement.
{"formula": "MnPt9In2", "space_group": "P4/mmm", "property": "plasma frequency and Fermi velocity", "method": {"name": "r²SCAN", "program": "The DFT code and BoltzTraP2 26.3.1", "known_error": "In our tests on 28 metals, its plasma frequencies missed the measured ones by 13% in the median and were mostly too high, most of all in the magnets Fe and FeSn, at 1.7 and 2.6 times the measured."}, "notes": ["BoltzTraP2 interpolated the bands from 702 irreducible k-points. The sums over the Fermi surface are at 300 K, without spin–orbit coupling. The plasma frequency is Drude's, unscreened. All electrons are taken to have one mean free path λ, which isn't calculated. Correlations that make electrons heavier are left out.", "These are the figures of the magnetic order that is given, and can change much with that order.", "The remaining notes are on the crystal's structure and ground state.", "r²SCAN can give a metal moments that are too large, or that the real one lacks, and can choose the wrong order."], "caution": "The crystal's structure or ground state is in some doubt; see the notes after the results.", "structure": {"cell": {"a": 3.983, "c": 11.934}, "sites": [["Mn", "1a", 0, 0, 0], ["Pt", "1c", 0.5, 0.5, 0], ["Pt", "2e", 0, 0.5, 0.5], ["Pt", "2h", 0.5, 0.5, 0.3301], ["Pt", "4i", 0, 0.5, 0.1595], ["In", "2g", 0, 0, 0.3304]], "relaxed_in": "r²SCAN", "starting_structure": "a calculated one from the Alexandria database"}, "values": {"plasma_frequency_eV": 4.33, "rms_fermi_velocity_1e5_m_per_s": 3.6, "resistivity_times_mean_free_path_1e-16_ohm_m2": 10.6, "lowest_plasma_frequency_eV": 3.73, "highest_plasma_frequency_eV": 4.61, "resistivity_times_mean_free_path_along_best_axis_1e-16_ohm_m2": 9.47, "resistivity_times_mean_free_path_along_worst_axis_1e-16_ohm_m2": 13.7, "spin_polarisation_of_current_percent": 17}, "ground_state": {"method": "r²SCAN", "program": "dft", "energy_above_hull_meV_per_atom": 7, "magnetic_order": "ferromagnetic", "kind_of_order_is_decided_in_this_method": false}, "notes_on_the_results": {"notes": ["The plasma frequency is 4.61 eV in the ab plane and 3.73 along c, with a root mean square of 4.33.", "The resistivity times λ is 9.47 × 10⁻¹⁶ Ω m² in the ab plane and 13.7 along c, with a harmonic mean of 10.6.", "The mean plasma frequency is 3.31 eV for the majority spin and 2.79 eV for the minority spin, which add in squares. In these sums the two spins have 0.53 and 0.35 states per eV and atom, with root-mean-square velocities of 3.54 and 3.68 × 10⁵ m/s. With one relaxation time, the current's spin polarisation is 17%, in favour of the majority spin.", "The remaining notes are on the crystal's structure and ground state.", "The magnetic order is undecided, since the lowest states are too close to rank with confidence."]}, "run_times": {"this_property": ["r²SCAN single point with band energies, 8 runs (12 atoms, 648 k-points, spin-polarised): from 20 s (bands at 50 k-points) to 2.5 min (bands at 351 k-points) on 16 vCPUs (AMD EPYC), summing to 7.4 min.", "BoltzTraP2, band interpolation and Boltzmann transport, 4 runs (12 atoms): from 7 s (19 bands, 50 irreducible k-points) to 14 s (20 bands, 702 irreducible k-points) on 4 vCPUs (Intel Xeon), summing to 40 s.", "Together these used 2.0 vCPU-hours."]}}